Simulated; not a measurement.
{"property": "core-level binding energies and their shifts (XPS)", "surface": "Ge(100)-(2×1), with one OH and one H on each dimer, and every OH on the same side of the row", "species": "What this step leaves on the surface.", "step": "First ligand exchange, on Ge(100)-(2×1), with one OH and one H on each dimer, and every OH on the same side of the row: Hf(NMe₂)₄ binds at O–H and loses NMe₂ as HNMe₂", "equation": "O–H* + Hf(NMe₂)₄ → O–Hf(NMe₂)₃* + HNMe₂", "notation": "A star marks what is bound to the surface. NMe₂ is dimethylamido.", "molecules": ["Hf(NMe₂)₄, tetrakis(dimethylamido)hafnium (TDMAH)", "HNMe₂, dimethylamine"], "structure_from": "r²SCAN+rVV10 in our DFT code relaxed it, after a search with a learned potential. In that functional the step's energy is -1.47 eV, where a negative one is downhill. That doesn't show that the step occurs, and the product may have lower forms.", "series": ["Core levels after a step on several surfaces: Hf(NMe₂)₄ binds at X–H and loses NMe₂ as HNMe₂, changing the surface", "Core levels after a step on Ge(100)-(2×1), with one OH and one H on each dimer, and every OH on the same side of the row: M(NMe₂)₄ binds at O–H and loses NMe₂ as HNMe₂, changing the central atom M", "Core levels after a step on Ge(100)-(2×1), with one OH and one H on each dimer, and every OH on the same side of the row: HfL₄ binds at O–H and loses L as HL, changing the ligand L"], "slab": "The slab was cut from the bulk crystal, with 7 atomic layers and an H-capped back. The lowest 2 layers and their H are held. The best arrangements from annealing with the learned potential PET-MAD-S were at most 0.01 eV lower in DFT. Here its cell has 56 Ge, 4 O, 41 H, Hf, 6 C and 3 N in all, on 1.28 nm², which makes 0.78 of the added species per nm².", "definition": "A binding energy is the energy that takes one electron out of that atom's core shell, with the other electrons relaxed and the nuclei held, as in the main line of an X-ray photoelectron spectrum (XPS). It counts from the clean face's vacuum level, with the substrate's own lines held where they are on the clean face, as spectra are aligned in practice. A measured spectrum counts from the sample's Fermi level, and so lies several eV lower, so it's the distances between the lines here, the substrate's included, that compare with one. A shift is this line less the other, so that a positive one is a higher binding energy. Its initial-state part is the change in the depth of the shell's Kohn–Sham level without a hole, and its final-state part is the rest, which is negative where the hole is better screened. Satellites, multiplets and vibrations are left out.", "method": "Plane-wave PAW DFT in VASP 6.6.1, in r²SCAN, HSE06 and PBEsol, all on that one structure, with a cutoff of 450 eV, real-space projectors, Gaussian smearing of 0.05 eV, a shifted 2×2 mesh, and the Coulomb kernel cut off across the vacuum. The PAW files are Ge_d, O, H, Hf_sv_GW, C and N_GW. Each energy is the difference of two self-consistent total energies, with and without the hole (ΔSCF). The hole is spherical and has no spin, and the rest of the core is frozen. The runs have no spin. The electron leaves the slab. Our own classical correction turns the thin slab, with a hole in every cell, into a thick solid with one hole. It treats the hole as a charge in a layered dielectric (after Komsa and Pasquarello, Phys. Rev. Lett. 110, 095505, 2013), whose permittivity is the slab's own answer to a field in r²SCAN. With a hole the bands' fillings are held, with few or no empty bands, so VASP's warnings of too few bands and of their order are expected. The energy is minimised until a step gains under 3 meV, or for at most 16 steps (twice, if those still gain over 30), in PBEsol from the ground state's orbitals, and then in each other functional from the last one's. That aims at the state which grows out of the ground state, though where the hole pulls an empty level down, electrons can drift into it. Ge's 3d shell is in the valence, so a hole in its 3p shell stands in for one in 3d. HSE06 took one point of that mesh, plus r²SCAN's change from there to the whole mesh. Charges are Bader's, from critic2, and count the hole's own. They're only a rough guide to a shift, since a hole makes its atom's basin swell, and the border between two atoms of one element moves easily. So a species' gain of Bader electrons overstates what the hole draws from the slab, most of all where its atom is bonded to the surface. A bond here is a distance within about 0.4 Å of the sum of two covalent radii.", "scale": "The calculation gives only differences, so each functional is made to match one measured line of each element, which no shift depends on: Hf 4f7/2 at 14.2 eV from the Fermi level in hafnium (as given by the X-Ray Data Booklet), with HSE06 made to match r²SCAN on HfCl4 gas instead; N 1s at 405.52 eV in NH3 gas (as given by Jana and Herbert, 2023); C 1s at 290.84 eV in CH4 gas (as given by Wang and Chong, 2025); O 1s at 539.9 eV in H2O gas (as given by Ozaki et al., 2016); Ge 3d5/2 at 36.85 eV in GeH4 gas (our estimate from the unresolved doublet's 36.9 eV in Perry and Jolly, 1973, on a later calibration). ", "known_errors": "Our lab check was on bare and ended faces of Si, Ge, diamond and SiC, small organic molecules on Si and Ge, and bare III–V faces. r²SCAN missed 31 measured shifts between two lines of one element in one sample by 0.12 eV on average, or 25% of their mean size (HSE06 by 0.12 eV and PBEsol by 0.14 eV), and by 0.6 at most, and had the right sign in 24 of the 25 of 0.2 eV or more. It missed 6 distances between lines of unlike elements by 0.17 eV on average, or 0.06% (HSE06 by 0.16 eV and PBEsol by 0.24 eV), and by 0.3 at most. In a change of those from one species or surface to another it missed by 0.23 eV, or 25% of the changes' mean size. That met our own marks. It had no case like this one, with such a species on this sort of substrate, so these values' errors may be larger. A transition metal's own line in a compound is less sure: r²SCAN missed 6 measured shifts of Ti, Cr, Fe and Co between gases by 0.45 eV on average, or 18% (HSE06 by 0.30 eV). The scale of Hf is set in a metallic crystal, and carries over to other materials less well. On such scales r²SCAN's binding energies of gases were off from measurements by -0.1 to +0.1 eV for Sn, -1.2 to -0.3 eV for Ti, -1.1 to -0.3 eV for Cr, +0.3 to +0.4 eV for Fe and +0.2 to +0.9 eV for Co (at most 0.3%), and no other element was tested. A distance between such a line and another element's has that error too, and shifts between like compounds should be surer. On the molecules by which we chose the PAW files, r²SCAN's shifts differed on average from those of all-electron PySCF, whose whole core relaxes, by 0.04 eV for Hf (2%; 3 molecules; 0.25 eV in the final-state part alone), 0.04 eV for N (1%; 8 molecules; 0.02 eV in the final-state part alone), 0.05 eV for C (1%; 10 molecules; 0.03 eV in the final-state part alone), 0.03 eV for O (2%; 8 molecules; 0.05 eV in the final-state part alone) and 0.04 eV for Ge (1%; 5 molecules; 0.10 eV in the final-state part alone). In tests on a few insulators and semiconductors, a line moved by 0.03 eV on average and 0.16 at most with the holes twice as far apart, at the same coverage (21 holes, in PBEsol); by 0.03 eV on average and 0.10 at most with a thicker slab (9 holes, in PBEsol); by 0.01 eV on average and 0.08 at most with a finer k-mesh (15 holes, in PBEsol); by 0.03 eV on average and 0.13 at most with a cutoff of 600 eV and exact projectors (9 holes, in r²SCAN). No shift of a surface species from a free molecule was checked against measurements, and such a one also has the error of the face's vacuum level. The lines are for this coverage, and include the field of the species in the other cells. In three PBEsol tests outside metals, a quarter of the coverage moved a line by 0.14 to 0.37 eV, or 14 to 27% of the species' change to the vacuum level. A line also depends on its structure: bonds 0.02 Å shorter moved one molecule's Hf 4f by 0.22 eV.", "substrate": {"about": "Its own lines are of a hole on one atom near the clean slab's middle, which is only 6 Å under its outermost atoms, moved by their initial-state shifts to the mean of that element's atoms there.", "binding_energy_eV": {"Ge 3d5/2": {"r²SCAN": 33.84, "HSE06": 33.95, "PBEsol": 33.87}}, "standard_deviation_of_those_atoms'_levels_in_r²SCAN_eV": {"Ge": 0.11}, "electronic_permittivity_in_the_slab's_middle_in_r²SCAN": 14.1, "change_of_the_vacuum_level_from_the_clean_face's_in_r²SCAN_eV": -0.4}, "lines": [{"line": "Hf 4f7/2", "atom": "Hf1", "which_is": "Hf in C6H18HfN3, bonded to 3 N, and to O of the surface", "atoms_like_it_with_itself": 1, "bond_lengths_ang": {"N": [2.02, 2.02, 2.07], "surface O": [1.93]}, "height_over_the_clean_face's_outermost_heavy_atom_ang": 1.7, "binding_energy_eV": {"r²SCAN": 19.9, "HSE06": 19.89, "PBEsol": 19.6}, "shifts": [{"from": "free Hf(NMe2)4's Hf bonded to 4 N", "eV": {"r²SCAN": -0.29, "HSE06": -0.3, "PBEsol": -0.32}, "initial-state_part_in_r²SCAN_eV": 0.78, "final-state_part_in_r²SCAN_eV": -1.07}], "in_r²SCAN": {"bader_charge_without_and_with_the_hole_e": [2.37, 2.39], "species'_gain_of_bader_electrons_with_the_hole": 0.27, "correction_for_the_hole's_images_already_included_eV": 3.09}}, {"line": "N 1s", "atom": "N2", "which_is": "N in C6H18HfN3, bonded to 2 C and Hf", "atoms_like_it_with_itself": 3, "bond_lengths_ang": {"C": [1.44, 1.45], "Hf": [2.02]}, "height_over_the_clean_face's_outermost_heavy_atom_ang": 3.2, "binding_energy_eV": {"r²SCAN": 402.56, "HSE06": 402.62, "PBEsol": 402.71}, "shifts": [{"from": "free Hf(NMe2)4's N bonded to 2 C and Hf", "eV": {"r²SCAN": -0.4, "HSE06": -0.39, "PBEsol": -0.42}, "initial-state_part_in_r²SCAN_eV": 0.58, "final-state_part_in_r²SCAN_eV": -0.98}], "in_r²SCAN": {"bader_charge_without_and_with_the_hole_e": [-1.3, -1.2], "species'_gain_of_bader_electrons_with_the_hole": 0.14, "range_of_the_like_atoms'_initial-state_shifts_from_this_one_eV": [-0.01, 0.17], "correction_for_the_hole's_images_already_included_eV": 3.28}}, {"line": "C 1s", "atom": "C3", "which_is": "C in C6H18HfN3, bonded to 3 H and N", "atoms_like_it_with_itself": 6, "bond_lengths_ang": {"H": [1.09, 1.1, 1.1], "N": [1.45]}, "height_over_the_clean_face's_outermost_heavy_atom_ang": 2.4, "binding_energy_eV": {"r²SCAN": 290.27, "HSE06": 290.29, "PBEsol": 290.21}, "shifts": [{"from": "free Hf(NMe2)4's C bonded to 3 H and N (the mean of 8 such atoms, at 290.92 eV in r²SCAN, which lie from 290.85 to 290.98)", "eV": {"r²SCAN": -0.65, "HSE06": -0.65, "PBEsol": -0.68}, "initial-state_part_in_r²SCAN_eV": 0.44, "final-state_part_in_r²SCAN_eV": -1.09}], "in_r²SCAN": {"bader_charge_without_and_with_the_hole_e": [0.3, -0.73], "species'_gain_of_bader_electrons_with_the_hole": 0.11, "range_of_the_like_atoms'_initial-state_shifts_from_this_one_eV": [-0.25, 0.18], "correction_for_the_hole's_images_already_included_eV": 3.16}}, {"line": "O 1s", "atom": "O4", "which_is": "surface O bonded to Ge, and to Hf of the species", "atoms_like_it_with_itself": 1, "bond_lengths_ang": {"Ge": [1.77], "species Hf": [1.93]}, "height_over_the_clean_face's_outermost_heavy_atom_ang": 0.0, "binding_energy_eV": {"r²SCAN": 534.87, "HSE06": 534.84, "PBEsol": 534.95}, "in_r²SCAN": {"bader_charge_without_and_with_the_hole_e": [-1.27, -0.76], "correction_for_the_hole's_images_already_included_eV": 2.8}}], "agreement_of_the_functionals": {"shifts_whose_sign_they_agree_on": 3, "shifts_whose_sign_they_disagree_on": 0, "their_mean_span": "0.03 eV, or 6% of the shifts' mean size"}, "clean_face's_top_atoms'_binding_energies_in_r²SCAN_eV": ["O bonded to H and Ge, 0.0 Å deep: 536.06"], "structure": {"about": "In Å, with z along the outward normal. The atoms with lines are numbered, and the rest of the species and the slab's nearest atoms follow.", "cell_ang": [[11.313, 0.0, 0.0], [0.0, 11.313, 0.0], [0.0, 0.0, 27.0]], "atoms": ["Hf1 0.00 0.00 0.00", "N2 1.14 -0.76 1.49", "C3 1.24 2.86 0.70", "O4 0.13 -0.93 -1.69", "C 0.86 -1.04 2.87", "C 2.49 -1.15 1.10", "H 0.96 -2.11 3.10", "H 1.55 -0.50 3.54", "H -0.16 -0.74 3.12", "H 3.24 -0.60 1.69", "H 2.68 -0.92 0.05", "H 2.66 -2.22 1.24", "C -2.23 1.18 1.60", "N -1.92 0.20 0.58", "C -3.10 -0.43 0.03", "H -1.32 1.67 1.97", "H -2.74 0.73 2.46", "H -2.90 1.97 1.21", "H -3.67 -0.96 0.81", "H -3.78 0.31 -0.41", "H -2.84 -1.16 -0.73", "N 0.76 1.90 -0.29", "C 0.06 2.55 -1.38", "H 1.75 2.33 1.50", "H 1.94 3.57 0.25", "H 0.41 3.44 1.13", "H -0.38 1.81 -2.06", "H -0.76 3.19 -1.02", "H 0.73 3.18 -1.98", "Ge 0.54 -1.27 -3.38", "H 2.37 1.85 -1.19", "H -0.21 -5.99 -1.88", "O -2.83 -3.50 -1.74", "H -3.06 -9.00 -1.89", "H 5.51 -0.56 -1.91", "O 3.20 2.15 -1.63", "Ge -0.57 -5.75 -3.35", "H -3.50 -4.09 -1.38", "H 2.66 -3.37 -1.92", "Ge 1.47 0.68 -4.56", "Ge -1.52 -7.66 -4.57", "Ge 3.39 1.61 -3.32", "Ge -3.39 -8.63 -3.34", "Ge 2.32 -3.02 -3.37", "Ge -1.38 -2.14 -4.63"]}, "run_times": ["the ground state of a slab in VASP, in PBEsol and then r²SCAN, with its answer to a field (111 atoms): 1,030 s on 16 vCPUs (AMD EPYC).", "the ground state of a slab in VASP, in PBEsol and then r²SCAN and then HSE06 (111 atoms): 2,505 s on 16 vCPUs (Intel Xeon).", "a core hole of a slab in VASP, in PBEsol and then r²SCAN, 4 runs (111 atoms): 803 to 893 s each on 16 vCPUs (AMD EPYC).", "a core hole of a slab in VASP, in PBEsol and then r²SCAN and then HSE06, 4 runs (111 atoms): 1,754 to 2,388 s each on 16 vCPUs (AMD EPYC, Intel Xeon)."]}